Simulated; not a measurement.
{"formula": "MgHgS2", "space_group": "P3m1", "property": "point defect", "of": {"defect": "S vacancy", "site": ["S", "1a", 0, 0, 0.6309]}, "method": {"name": "r²SCAN supercell at one k-point, searched from several starting structures in PBEsol, corrected for its size, and set against HSE06's band edges", "program": "VASP 6.6.1, with our DFT code for the band edges and the permittivity, and pydefect 0.10.1 for the correction", "known_error": "Seven anion vacancies' levels were 0.6 eV from measured ones on average; formation energies were 0.5 eV off for Schottky and Frenkel pairs, nearly all in halides, and a like calculation of neutral oxygen vacancies was 0.8 eV off."}, "caution": "Some of these results are doubtful; see the notes after them.", "values": {"host_band_gap_eV": 1.73, "stable_charges": [2, 0], "transition_levels": [{"charges": "+2/0", "above_valence_band_eV": 0.84, "below_conduction_band_eV": 0.88}], "formation_energy_with_fermi_level_at_valence_band_top_eV": {"+2": -0.84, "+1": 0.61, "0": 0.85, "-1": 3.11, "-2": 4.92}, "formation_energy_with_fermi_level_in_mid_gap_eV": 0.85, "growth_for_these_energies": {"favours_the_defect": "most", "chemical_potentials_from_elements_at_0_K_eV": {"S": -0.48}, "in_equilibrium_with": ["the phases into which the crystal would decompose, in its place", "elemental Hg", "solid HgS from the Materials Project"]}, "opposite_growth": {"chemical_potentials_from_elements_at_0_K_eV": {"S": 0.0}, "in_equilibrium_with": ["the phases into which the crystal would decompose, in its place", "elemental S"], "adds_to_formation_energy_eV": 0.48}}, "structure": {"cell": {"a": 4.108, "c": 6.66}, "sites": [["Mg", "1a", 0, 0, 0], ["Hg", "1b", "1/3", "2/3", 0.4892], ["S", "1a", 0, 0, 0.6309], ["S", "1b", "1/3", "2/3", 0.105]], "relaxed_in": "r²SCAN", "starting_structure": "a calculated one from the Open Quantum Materials Database"}, "ground_state": {"method": "r²SCAN", "program": "our DFT code", "energy_above_hull_meV_per_atom": 40, "magnetic_order": "none"}, "notes_on_the_results": {"notes": ["Charges from +2 to −2 were calculated, in a supercell of 48 atoms whose images lie 10.6 Å apart. There, at one mean-value k-point, away from Γ, VASP relaxed 14 defect structures with PBEsol, and then, with r²SCAN, the best at each charge that the defect held. A relaxation stops, often at its first step in the second functional, once it is predicted to gain under 4 meV more in the first or 8 meV in the second, and that gain is counted. One that runs out of steps may have up to 50 meV left. The size correction (after Kumagai and Oba) uses a static permittivity of 10.0 to 12.1 by axis. Of two sites it is on the one that is lowest at a charge of +2, by 1.31 eV in PBEsol. Its other charges were started only there, and on another site its levels may differ.", "Aligned by the mean electrostatic potential, HSE06's valence-band top lies 0.37 eV below r²SCAN's, and its conduction-band bottom 0.20 eV above r²SCAN's, whose gap is 1.16 eV with the supercell's settings. These values leave out spin–orbit coupling, which narrows the ground state's gap by 0.03 eV. Unless it is said below, a deep level stays put while those edges move, so its depth changes by that edge's shift.", "The level (+2/0) takes more than one electron at once (negative U), and there the charge +1 lies 0.61 eV higher.", "At a charge of +2, one Mg atom nearby moves 1.3 Å away from the site, and then has 4 S at 2.43 to 2.71 Å. At a charge of 0, one Mg atom nearby moves 1.3 Å away from the site, and then has 4 S at 2.44 to 2.60 Å.", "At a charge of −2 it or the atoms near it can rearrange, but the best such structure that was found misses being stable by 0.61 eV where it comes nearest: one Hg atom nearby moves 1.5 Å towards the site, and then has 1 Mg at 2.76 Å, 3 S at 2.79 to 3.29 Å and 2 Hg at 3.05 to 3.31 Å, while one other Hg atom moves 0.8 Å towards the site.", "These energies put the crystal 40 meV per atom above its competing phases of other formulas, so it is taken as level with them, which narrows the chemical potentials' range or fixes them.", "With the Fermi level less than 0.42 eV above the valence-band top its energy is below zero, so it would form until it had pushed the Fermi level back.", "At a charge of −1, where it isn't stable, the last carriers may be the band's own, which only so small a cell holds near the defect. Only the nearest neighbours are listed, so longer bonds may be left out.", "The remaining notes are on the crystal's structure and ground state.", "Another structure of this formula, one from Alexandria in space group Pna2_1, lies 5 meV per atom below the crystal.", "Without spin–orbit coupling, a narrow gap in r²SCAN of a compound of Sb, Te, Hg or Tl can be too wide as well as too narrow."]}, "run_times": {"this_property": ["Our DFT code, r²SCAN single point (4 atoms, 144 k-points): 5 s on 4 vCPUs (Intel Xeon).", "Our DFT code, HSE06 single point (4 atoms, 196 k-points): 22 s on 16 vCPUs (Intel Xeon).", "Our DFT code, r²SCAN single point with band energies (4 atoms, 240 k-points, bands at 4 k-points): 5 s on 4 vCPUs (Intel Xeon).", "Our DFT code, r²SCAN DFPT Γ-point phonons, permittivity and Born charges with their ground state (4 atoms, 288 k-points, 1,125-point k-mesh for the density and further k-points of its own for the field's response): 25 s on 16 vCPUs (AMD EPYC).", "pydefect, finite-size charge corrections, 16 runs: 2 to 4 s each on 4 vCPUs, summing to 41 s.", "Its runs, timed or not, include those on the perfect crystal, and any on an element, but not those behind its hull of competing phases."]}}